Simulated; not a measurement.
{"formula": "ZnIn2S4", "space_group": "P6_3mc", "property": "effective masses", "method": {"name": "r²SCAN+rVV10 without spin–orbit coupling or phonons, as the bare bands' conductivity masses, averaged over each edge's carriers at 300 K", "program": "The DFT code and BoltzTraP2 26.3.1"}, "notes": ["A carrier's mass is the harmonic mean over directions.", "The distance to the next band is the least at one k-point, among the states within 0.1 eV of the edge.", "Spin–orbit coupling splits a degenerate valence top, and can make the holes' density-of-states mass lighter.", "Values are capped at 50 mₑ. A heavier mass is only rough, and the interpolation's noise can make it far too light.", "The remaining notes are on the crystal's structure and ground state.", "A real form can lie above another if it is made at high pressure or temperature. DFT can also misrank two forms, as r²SCAN puts rutile above anatase, and hcp Co above bcc."], "caution": "Some of these results are doubtful; see the notes after them.", "structure": {"cell": {"a": 3.875, "c": 24.458}, "sites": [["Zn", "2a", 0, 0, 0], ["In", "2b", "1/3", "2/3", 0.1562], ["In", "2b", "1/3", "2/3", 0.8187], ["S", "2a", 0, 0, 0.1051], ["S", "2a", 0, 0, 0.3619], ["S", "2b", "1/3", "2/3", 0.7189], ["S", "2b", "1/3", "2/3", 0.9791]], "relaxed_in": "r²SCAN+rVV10", "starting_structure": "a measured one from the Crystallography Open Database"}, "values": {"electron_mass_mₑ": 0.18, "electron_masses_by_direction_mₑ": {"in the ab plane": 0.19, "along c": 0.17}, "electron_density_of_states_mass_mₑ": 0.17, "effective_density_of_conduction_states_at_300_K_per_cm3": 1.8e+18, "conduction_bottom_at": "Γ", "distance_to_the_next_conduction_band_eV": 0.39, "hole_mass_mₑ": 0.81, "hole_masses_by_direction_mₑ": {"in the ab plane": 0.54, "along c": "over 50"}, "hole_density_of_states_mass_mₑ": 2.4, "effective_density_of_valence_states_at_300_K_per_cm3": 9.2e+19, "valence_top_at": "Γ", "distance_to_the_next_valence_band_eV": 0.0}, "ground_state": {"method": "r²SCAN+rVV10", "program": "dft", "energy_above_hull_meV_per_atom": 79, "magnetic_order": "none"}, "notes_on_the_results": {"notes": ["Holes, whose edge lies at Γ: 0.54 mₑ in the ab plane and 360 along c, with a harmonic mean of 0.81. Their density-of-states mass, with all bands and valleys, is 2.38 mₑ. Four bands meet at the edge, to within 5 meV.", "The gap of these bands, 0.54 eV, is well under HSE06's with spin–orbit coupling, 1.07, so a light band's mass is probably too light.", "The remaining notes are on the crystal's structure and ground state.", "The crystal's relaxation moved far from the starting structure.", "The crystal lies 79 meV per atom above another structure of this formula, one from the Materials Project in space group Fd-3m.", "At its size, the gap in r²SCAN+rVV10 is typically 20 to 40% too narrow, by our tests, and can be under half the real one."], "on_the_method": {"known_error": "These bands' gap is far from HSE06's, which our tests don't cover, and a light band's mass can then be off by a factor of two or more."}}, "run_times": {"this_property": ["r²SCAN+rVV10 single point with band energies, 6 runs (14 atoms, 128 k-points): from 8 s (bands at 24 k-points) to 25 s (bands at 320 k-points) on 16 vCPUs (AMD EPYC), summing to 94 s.", "r²SCAN+rVV10 single point with band energies (14 atoms, 128 k-points, bands at 1 k-point): 15 s on 4 vCPUs (AMD EPYC).", "BoltzTraP2, band interpolation and Boltzmann transport (14 atoms, 6 bands, 119 irreducible k-points): 11 s on 4 vCPUs (AMD EPYC).", "Together these used 27 vCPU-minutes."]}}